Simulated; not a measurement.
{"formula": "V3P6O20", "space_group": "C222_1", "property": "orbital make-up of the electronic states", "method": {"name": "r²SCAN+U (U = 1 eV on V), with Löwdin's projections of the states", "program": "our DFT code", "known_error": "In our tests on eleven compounds of Cr to Ni, VASP's U, which acts on other orbitals than our DFT code's, gave the d states 1 to 9 points more of the valence edge, in one made the lowest empty state another band's, and moved the d states' centre up by up to 0.4 eV and the anion's p down by up to 0.6 in the five where those were compared, while another choice of orbitals often changes a share by 10 to 60% of itself."}, "notes": ["Our DFT code projects the states on free atoms' orbitals, made orthogonal by Löwdin's method, and our own script averages over energy, so counts and shares are approximate.", "A shell's centre is the mean energy of the middle 80% of its filled states, over all its element's atoms, and its marks are the means around their 10% and 90% points. Its count includes its share of the bonds, so a formally empty shell has one too.", "What a shell has below the lowest energy that is counted, as in the 2s bands of N, O and F, is left out, so its count can be short.", "Energies are from the valence-band top, and states are counted down to −12 eV. A shell may have gaps between its marks, so its centre is a mean and needn't be a level. Weight in a distant band can pull a mark far out, and the centre too.", "The U lowers the filled states of the shell that it acts on and raises the empty ones, so these figures depend on its size.", "The shares of the highest filled and the lowest empty state are means over any states that are degenerate with them. Those within 0.3 eV can differ, since a flatter band nearby can outweigh that state.", "The rest of the states lies in shells that aren't named, such as most elements' outer s, or in no orbital, as between the atoms. Most metals' empty p shells aren't projected on, so their neighbours' counts and shares take in part of that weight.", "The remaining notes are on the crystal's structure and ground state.", "In our tests on oxides, the gap in r²SCAN with a U missed measured ones by 0.5 eV on average, and was about as often too wide as too narrow.", "r²SCAN+U can choose the wrong magnetic order, or give one to a crystal that really has none."], "caution": "The crystal's structure or ground state is in some doubt; see the notes after the results.", "structure": {"cell": {"a": 10.121, "b": 13.21, "c": 12.222}, "sites": [["V", "4a", 0.1475, 0, 0], ["V", "4b", 0, 0.2896, 0.25], ["V", "4b", 0, 0.7554, 0.25], ["P", "8c", 0.0547, 0.202, 0.4857], ["P", "8c", 0.2307, 0.1319, 0.32], ["P", "8c", 0.2422, 0.0662, 0.7764], ["O", "8c", 0.0202, 0.288, 0.4078], ["O", "8c", 0.0394, 0.1131, 0.0266], ["O", "8c", 0.0778, 0.2362, 0.6007], ["O", "8c", 0.1264, 0.3529, 0.7984], ["O", "8c", 0.1311, 0.1387, 0.7933], ["O", "8c", 0.1319, 0.3884, 0.2312], ["O", "8c", 0.135, 0.1859, 0.2449], ["O", "8c", 0.1969, 0.1595, 0.443], ["O", "8c", 0.1967, 0.0145, 0.3156], ["O", "8c", 0.2326, 0.4943, 0.381]], "relaxed_in": "r²SCAN+U (U = 1 eV on V)", "starting_structure": "a calculated one from the Materials Project"}, "values": {"filled_shells": {"V 3d": {"electrons_per_atom": 3.0, "centre_eV": -3.02, "lower_mark_eV": -7.6, "upper_mark_eV": -0.1}, "P 3p": {"electrons_per_atom": 1.0, "centre_eV": -6.9, "lower_mark_eV": -9.4, "upper_mark_eV": -3.7}, "O 2p": {"electrons_per_atom": 4.9, "centre_eV": -4.64, "lower_mark_eV": -8.0, "upper_mark_eV": -2.4}}, "shares_within_0.3_eV_of_the_valence_band_top_percent": {"V 3d": 74, "O 2p": 23, "P 3p": 2, "the rest": 2}, "shares_within_0.3_eV_of_the_conduction_band_bottom_percent": {"V 3d": 76, "O 2p": 20, "P 3p": 2, "the rest": 2}, "shares_of_the_highest_filled_state_percent": {"V 3d": 67, "O 2p": 30, "P 3p": 1, "the rest": 2}, "shares_of_the_lowest_empty_state_percent": {"V 3d": 76, "O 2p": 20, "P 3p": 2, "the rest": 2}, "other_spins_edge_below_the_valence_band_top_eV": 1.96, "other_spins_edge_above_the_conduction_band_bottom_eV": 0.91, "top_and_bottom_have_opposite_spins": false}, "ground_state": {"method": "r²SCAN+U", "program": "our DFT code", "energy_above_hull_meV_per_atom": 29, "magnetic_order": "ferromagnetic"}, "notes_on_the_results": {"notes": ["The remaining notes are on the crystal's structure and ground state.", "The electrons with a U may settle in several states, and this is the lowest that a search found in this cell."]}, "run_times": {"this_property": ["Our DFT code, r²SCAN+U single point with density of states (58 atoms, 48 k-points, 245-point k-mesh for the density of states, spin-polarised): 13 min on 16 vCPUs (AMD EPYC)."]}}